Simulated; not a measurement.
{"material": "amorphous SiO₂/largely crystalline HfO₂ with an oxide layer of 50% Ga and 50% Gd", "family": "dipole layers between amorphous silica and largely crystalline hafnia", "design": {"dopant": "Ga", "codopant": "Gd", "share": 50}, "added_cations_1e14_per_cm2": {"Ga": 3.63, "Gd": 3.63}, "method": "Learned potentials made this structure. NEP89 quenched the two films, and PET-MAD relaxed them, and then, with every mass set to 25 u, melted the middle of the stack at 5000 K, held it at 3200 K for 4.5 ps, cooled it to 1400 K in 9 ps and then to 100 K, and relaxed it. r²SCAN in VASP at 420 eV (PAW, Γ point, dipole correction) then relaxed it for up to 12 steps, towards 0.12 eV/Å. Atoms tagged 0 stayed where the potentials put them, and those tagged 2 moved as one body. A threshold shift is the vacuum step of a blank, which is the same stack with a layer of HfO₂, less this stack's. The learned potential is poor for open 4f shells, so it melted Y in place of Gd, and only the DFT relaxation tells the two apart. There Gd is trivalent, with its 4f electrons held in the core, so their levels are left out of the gap. Our DFT code has no PAW file of Eu, Gd or Yb with 4f in the core, so VASP calculated these cells. The undoped ones are our DFT code's.", "check_against_measurements": "This method missed its check: for six elements, differences between mean shifts were 0.32 V off, where 0.25 was allowed and predicting no change gives 0.44. That supports a large change's direction, and not its size. The other quantities are unchecked. No measured shift was compared for Ga. Measured with Gd alone, in other stacks: about −0.35 V from a cap of unknown dose, though +0.11 V without the gate's silicon overlayer (Caraveo-Frescas et al., Applied Physics Letters, 2012).", "limits": "There is no silicon channel, gate metal or fixed charge, and the layer was put at the interface by hand. The potentials have no explicit long-range electrostatics. PET-MAD's energies favour large dipoles more than r²SCAN's do, so it probably exaggerates differences between layers. The slab's free faces can set its gap. The melt's height is fixed by an assumed volume for each oxide, which the added thickness mostly repeats.", "note": "This is one small glass. Its step scatters from glass to glass by 0.6 to 1.2 V, depending on the layer, so only the mean of many is a prediction. A state's shares are of its weight inside VASP's PAW spheres, and another division would give other shares.", "zero_of_the_shifts": "The blank only adds HfO₂ to HfO₂, which should shift nothing, yet its vacuum step lies 0.26 ± 0.05 V from that of the stack with no layer, for an unknown cause. So the zero of these shifts is unsure by about that much, and those from the blank were mostly more negative than the measured ones. This layer's mean shift is negative from the blank and positive from the stack with no layer, so the calculation doesn't show which way it moves a threshold.", "threshold_shift_of_all_cells_V": {"mean": -0.247, "standard_error": 0.072, "cells": 127, "mean_from_the_stack_with_no_layer": 0.017}, "r2SCAN": {"vacuum_step_hafnia_less_silica_eV": -1.272, "slab_gap_eV": 4.291, "highest_filled_state_shares": {"O": 0.96, "Si": 0.0, "Hf": 0.0, "Gd": 0.02, "Ga": 0.02}, "lowest_empty_state_shares": {"O": 0.35, "Si": 0.02, "Hf": 0.25, "Gd": 0.19, "Ga": 0.19}, "threshold_shift_V": -1.113, "largest_force_left_eV_per_angstrom": 0.236, "dopants": {"Ga": {"effective_coordination_number": 3.91, "oxygen_bond_angstrom": 1.835, "share_of_its_oxygens_on_Si": 0.27, "share_of_its_oxygens_on_Hf": 0.67}, "Gd": {"effective_coordination_number": 5.5, "oxygen_bond_angstrom": 2.286, "share_of_its_oxygens_on_Si": 0.3, "share_of_its_oxygens_on_Hf": 0.7}}, "Si_O_Si_bridges": 44, "oxygens_on_one_Si": 8, "O_O_bonds": 0}, "structure_from_the_learned_potentials": {"cell_angstrom": [10.5, 10.5, 29.0], "elements": "O Si Si Si O O O Si O O O Si Si O Si O Si Si Si O Si O O Si O O O Si Si O O O O O Si O O Si O O Si O O O O Si O O Si O O O O Si O Si O O O Si Si O O Si O O O O O O O O Hf O O Hf O O O O Hf O O Hf Hf O Hf O O O Hf O Hf O O O O O Hf O Hf O O O Hf O O Hf O O Hf Hf O O Hf O O O O Hf Hf O O O O Hf O Hf O O Hf O O O Hf O O O Hf O Hf O O Hf O Gd O O Ga O Gd O O O Ga O Ga O Gd O O Ga Gd O", "tags": "11100011111001000110111001011001110001011000001100101011000001110010000121212211121221122211111221212111221211112122221122111122221211222222112111111111111111111111", "positions_angstrom": [[4.709, 2.286, 12.166], [5.375, 3.307, 11.064], [6.365, 7.411, 9.254], [1.159, 3.825, 6.014], [6.919, 7.622, 6.03], [6.469, 1.469, 6.251], [10.405, 3.966, 9.867], [0.449, 3.262, 11.238], [9.772, 10.122, 12.392], [6.692, 2.756, 10.275], [5.044, 7.907, 14.36], [8.874, 3.632, 6.34], [10.361, 4.846, 8.515], [4.477, 0.425, 14.29], [3.841, 4.795, 5.818], [1.033, 4.197, 7.601], [7.846, 0.888, 6.929], [7.039, 1.209, 9.881], [4.603, 9.896, 9.961], [4.77, 3.497, 5.419], [7.104, 5.642, 11.843], [9.811, 0.9, 9.952], [5.705, 5.83, 15.815], [8.081, 8.376, 6.914], [1.217, 0.791, 8.251], [9.851, 2.296, 11.991], [1.856, 8.238, 7.432], [6.245, 6.829, 14.672], [0.472, 10.473, 9.399], [8.982, 2.022, 6.633], [10.392, 9.069, 8.883], [5.886, 4.586, 11.889], [5.36, 8.456, 10.047], [8.575, 5.03, 12.037], [2.26, 1.358, 7.148], [3.602, 4.779, 7.417], [3.718, 9.927, 8.641], [9.304, 0.841, 11.504], [2.317, 4.683, 5.226], [1.785, 2.296, 10.93], [3.976, 1.74, 13.517], [7.567, 8.204, 8.473], [1.594, 2.268, 5.999], [10.159, 4.002, 5.388], [4.715, 6.122, 5.496], [6.066, 3.047, 6.302], [9.695, 4.178, 14.361], [5.598, 0.587, 9.705], [0.318, 7.854, 7.907], [0.245, 6.421, 8.681], [1.403, 10.206, 10.704], [8.157, 9.908, 6.372], [2.439, 1.084, 13.056], [4.162, 3.597, 8.359], [0.653, 4.507, 12.256], [9.874, 5.155, 13.098], [7.372, 3.883, 5.778], [3.384, 2.216, 7.96], [7.768, 0.681, 8.514], [3.17, 9.232, 7.265], [5.41, 7.195, 6.506], [4.246, 3.771, 9.966], [6.981, 6.474, 10.43], [2.34, 0.811, 11.414], [5.585, 6.609, 8.021], [2.811, 0.039, 6.372], [3.743, 10.468, 11.214], [9.612, 7.793, 6.786], [8.996, 4.578, 7.662], [4.389, 8.449, 6.574], [5.712, 3.369, 7.874], [5.062, 9.098, 16.578], [4.382, 0.131, 23.346], [4.716, 7.066, 18.108], [5.854, 0.132, 21.961], [3.536, 0.277, 19.714], [3.089, 8.889, 23.718], [8.374, 7.13, 21.766], [10.006, 6.726, 13.441], [9.857, 8.892, 19.78], [0.83, 1.839, 18.364], [8.377, 3.631, 21.768], [2.08, 7.185, 18.126], [4.382, 3.632, 23.348], [6.966, 5.384, 22.252], [4.483, 8.926, 19.811], [3.037, 3.553, 16.311], [5.849, 7.133, 21.959], [0.283, 1.881, 23.769], [0.282, 8.883, 23.771], [8.561, 0.226, 16.163], [2.018, 5.43, 20.116], [3.286, 3.761, 19.694], [10.127, 0.171, 17.787], [7.278, 7.135, 18.099], [3.128, 0.132, 21.76], [5.53, 8.88, 23.774], [1.985, 8.838, 20.079], [9.634, 3.631, 23.349], [5.197, 0.443, 18.426], [1.715, 5.386, 22.247], [7.022, 3.519, 18.269], [1.963, 3.606, 18.167], [9.932, 3.298, 17.794], [1.719, 1.884, 22.245], [0.598, 7.135, 21.956], [7.212, 5.418, 20.039], [6.969, 1.882, 22.254], [4.582, 5.34, 19.857], [1.992, 1.921, 20.11], [5.909, 8.959, 18.367], [8.665, 7.171, 19.692], [5.854, 3.633, 21.962], [7.638, 7.561, 15.25], [1.718, 8.884, 22.244], [0.603, 0.133, 21.955], [0.28, 5.383, 23.771], [5.527, 5.383, 23.774], [9.7, 5.401, 19.615], [5.926, 5.354, 18.346], [9.632, 7.132, 23.348], [8.38, 0.126, 21.768], [10.038, 9.873, 15.12], [7.313, 1.753, 20.087], [9.024, 5.277, 16.776], [8.703, 0.057, 19.624], [3.126, 3.634, 21.764], [9.636, 0.13, 23.348], [8.34, 5.384, 23.722], [8.343, 1.884, 23.723], [0.972, 8.951, 18.248], [3.086, 5.388, 23.718], [7.339, 10.046, 14.707], [9.941, 7.526, 17.703], [6.967, 8.882, 22.252], [3.122, 7.141, 21.762], [0.601, 3.634, 21.956], [3.09, 1.885, 23.717], [4.379, 7.134, 23.347], [5.53, 1.882, 23.774], [3.339, 7.124, 19.707], [2.174, 0.184, 18.254], [8.34, 8.881, 23.724], [8.651, 3.591, 19.56], [9.797, 1.831, 19.806], [0.631, 5.434, 17.909], [4.491, 3.785, 17.763], [7.27, 8.88, 20.11], [5.577, 9.648, 14.916], [7.705, 0.667, 11.256], [1.568, 0.159, 15.134], [2.351, 5.344, 16.102], [4.494, 2.155, 20.013], [7.617, 10.142, 17.877], [5.939, 2.077, 18.854], [3.763, 2.927, 14.562], [9.152, 3.654, 15.986], [6.845, 6.58, 13.152], [8.987, 8.597, 13.63], [1.623, 1.99, 16.271], [1.961, 8.916, 16.245], [8.514, 6.96, 16.681], [3.529, 7.337, 16.232], [8.335, 2.081, 15.877]]}, "structure_after_r2SCAN": {"cell_angstrom": [10.5, 10.5, 29.0], "elements": "O Si Si Si O O O Si O O O Si Si O Si O Si Si Si O Si O O Si O O O Si Si O O O O O Si O O Si O O Si O O O O Si O O Si O O O O Si O Si O O O Si Si O O Si O O O O O O O O Hf O O Hf O O O O Hf O O Hf Hf O Hf O O O Hf O Hf O O O O O Hf O Hf O O O Hf O O Hf O O Hf Hf O O Hf O O O O Hf Hf O O O O Hf O Hf O O Hf O O O Hf O O O Hf O Hf O O Hf O Gd O O Ga O Gd O O O Ga O Ga O Gd O O Ga Gd O", "tags": "11100011111001000110111001011001110001011000001100101011000001110010000121212211121221122211111221212111221211112122221122111122221211222222112111111111111111111111", "positions_angstrom": [[4.738, 2.382, 12.146], [5.432, 3.368, 11.044], [6.359, 7.421, 9.25], [1.159, 3.825, 6.014], [6.919, 7.622, 6.03], [6.469, 1.469, 6.251], [10.408, 4.015, 9.876], [0.472, 3.367, 11.251], [9.946, 10.363, 12.432], [6.72, 2.751, 10.257], [5.128, 8.202, 14.287], [8.874, 3.632, 6.34], [10.361, 4.846, 8.515], [4.54, 0.713, 14.367], [3.841, 4.795, 5.818], [1.033, 4.197, 7.601], [7.846, 0.888, 6.929], [7.053, 1.198, 9.888], [4.595, 9.897, 9.967], [4.77, 3.497, 5.419], [7.151, 5.732, 11.857], [9.842, 0.958, 9.948], [5.714, 6.142, 15.822], [8.081, 8.376, 6.914], [1.217, 0.791, 8.251], [9.802, 2.468, 11.963], [1.856, 8.238, 7.432], [6.276, 7.074, 14.632], [0.473, 10.482, 9.402], [8.982, 2.022, 6.633], [10.392, 9.069, 8.883], [5.992, 4.614, 11.878], [5.346, 8.452, 10.045], [8.653, 5.207, 12.071], [2.26, 1.358, 7.148], [3.602, 4.779, 7.417], [3.718, 9.927, 8.641], [9.342, 0.982, 11.499], [2.317, 4.683, 5.226], [1.771, 2.354, 10.945], [3.988, 1.946, 13.516], [7.567, 8.204, 8.473], [1.594, 2.268, 5.999], [10.159, 4.002, 5.388], [4.715, 6.122, 5.496], [6.066, 3.047, 6.302], [9.832, 4.423, 14.391], [5.623, 0.562, 9.721], [0.318, 7.854, 7.907], [0.245, 6.421, 8.681], [1.436, 10.25, 10.69], [8.157, 9.908, 6.372], [2.495, 1.203, 13.042], [4.162, 3.597, 8.359], [0.723, 4.632, 12.234], [9.979, 5.349, 13.088], [7.372, 3.883, 5.778], [3.384, 2.216, 7.96], [7.768, 0.681, 8.514], [3.17, 9.232, 7.265], [5.41, 7.195, 6.506], [4.282, 3.817, 9.959], [7.0, 6.51, 10.422], [2.357, 0.868, 11.412], [5.585, 6.609, 8.021], [2.811, 0.039, 6.372], [3.755, 10.515, 11.215], [9.612, 7.793, 6.786], [8.996, 4.578, 7.662], [4.389, 8.449, 6.574], [5.712, 3.369, 7.874], [5.21, 9.372, 16.553], [4.496, 0.507, 23.297], [4.784, 7.418, 18.104], [5.969, 0.508, 21.912], [3.613, 0.641, 19.674], [3.204, 9.265, 23.669], [8.489, 7.507, 21.718], [10.149, 6.927, 13.383], [9.932, 9.257, 19.739], [0.905, 2.197, 18.352], [8.492, 4.008, 21.719], [2.15, 7.551, 18.105], [4.496, 4.008, 23.3], [7.081, 5.761, 22.203], [4.547, 9.291, 19.774], [3.068, 3.888, 16.275], [5.964, 7.509, 21.91], [0.397, 2.258, 23.72], [0.397, 9.259, 23.722], [8.627, 0.536, 16.158], [2.114, 5.79, 20.073], [3.376, 4.125, 19.651], [10.205, 0.536, 17.762], [7.333, 7.506, 18.079], [3.243, 0.509, 21.711], [5.644, 9.257, 23.725], [2.067, 9.208, 20.044], [9.748, 4.008, 23.3], [5.266, 0.776, 18.391], [1.83, 5.762, 22.198], [7.086, 3.892, 18.261], [2.045, 3.945, 18.135], [9.994, 3.657, 17.797], [1.834, 2.26, 22.196], [0.712, 7.511, 21.907], [7.297, 5.798, 19.999], [7.084, 2.258, 22.205], [4.666, 5.69, 19.83], [2.084, 2.289, 20.078], [5.989, 9.307, 18.359], [8.742, 7.544, 19.66], [5.968, 4.009, 21.913], [7.679, 7.801, 15.169], [1.833, 9.26, 22.195], [0.718, 0.51, 21.906], [0.395, 5.76, 23.722], [5.642, 5.759, 23.726], [9.765, 5.776, 19.588], [5.982, 5.711, 18.314], [9.746, 7.509, 23.299], [8.494, 0.502, 21.719], [10.082, 10.1, 15.163], [7.399, 2.106, 20.05], [9.034, 5.615, 16.76], [8.799, 0.428, 19.596], [3.241, 4.011, 21.715], [9.751, 0.506, 23.299], [8.455, 5.761, 23.673], [8.457, 2.26, 23.674], [1.047, 9.31, 18.227], [3.201, 5.764, 23.669], [7.44, 10.34, 14.682], [9.996, 7.904, 17.654], [7.082, 9.259, 22.203], [3.237, 7.518, 21.713], [0.716, 4.011, 21.907], [3.205, 2.261, 23.668], [4.493, 7.51, 23.298], [5.645, 2.258, 23.725], [3.418, 7.484, 19.67], [2.239, 0.545, 18.229], [8.455, 9.258, 23.676], [8.726, 3.971, 19.536], [9.872, 2.198, 19.781], [0.701, 5.792, 17.866], [4.538, 4.188, 17.698], [7.358, 9.245, 20.08], [5.683, 9.92, 14.882], [7.758, 0.671, 11.26], [1.593, 0.502, 15.135], [2.387, 5.664, 16.054], [4.577, 2.52, 19.944], [7.699, 10.484, 17.861], [6.034, 2.412, 18.797], [3.691, 3.17, 14.503], [9.202, 3.969, 16.014], [6.812, 6.671, 13.138], [9.117, 8.816, 13.632], [1.627, 2.362, 16.276], [2.019, 9.262, 16.257], [8.548, 7.311, 16.661], [3.587, 7.665, 16.186], [8.393, 2.384, 15.886]]}, "run_times": ["melt and quench of 2 cells with the learned potential PET-MAD, 64 runs (164 atoms): 2,057 to 6,006 s each on 4 vCPUs (AMD EPYC, Intel Xeon).", "r²SCAN relaxation in VASP, 128 runs (164 atoms): 803 to 10,857 s each on 16 vCPUs (AMD EPYC, Intel Xeon).", "HSE06 single point in VASP, 4 runs (164 atoms): 1,574 to 2,315 s each on 16 vCPUs (AMD EPYC, Intel Xeon)."]}